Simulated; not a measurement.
{"formula": "ZnInGaO4", "crystal": "ordered InGaZnO4", "space_group": "R3m", "property": "how much a point defect lowers the lattice thermal conductivity", "of": {"defect": "La on Zn's site", "site": "3a (0, 0, -0.0004)", "charge": 1, "unpaired_electrons": 0, "guest's_distance_from_that_site_in_r²SCAN_Å": 0.1, "masses_amu": {"La": 138.9, "Zn": 65.4}, "1e20_per_cm3_as_percent_of_the_atoms": 0.12}, "series": ["Defects on Zn's site in ordered InGaZnO4, at a charge of +1, as scatterers of heat", "La on Zn's site in ordered InGaZnO4, at each charge, as a scatterer of heat", "La on Zn's site in different crystals, at a charge of +1, as a scatterer of heat"], "method": {"programs": "VASP 6.6.1 for the forces, phono3py 4.13 for three-phonon scattering and the Boltzmann equation, FourPhonon 1.3 for four-phonon scattering, and our own scripts for the sum over the three lowest branches, isotope scattering (by Tamura's formula), relaxations, force constants and T-matrix", "steps": ["The defect's spin and starting structure were taken from a separate search of ours in VASP, among several structures. By that search's energies in r²SCAN, set against HSE06's band edges, this is its stable charge for Fermi levels from 0 to 3 eV above the valence-band top, in a gap of 3.03 eV.", "It was relaxed in r²SCAN in supercells of 63 and 175 sites, and from r²SCAN's structure in HSE06 and in PBEsol in 63, each at that method's own lattice constants, in a uniform background charge. Its distances and stretching constants are given for the large supercell in r²SCAN, and for the small one in the other two.", "In each of those, force constants were calculated for the guest and its first neighbours, and for any far-moved or spin-bearing atoms and their neighbours, by moves of ±0.02 Å, with symmetry used for equivalent atoms. In r²SCAN's small supercell that was done for the nearest 18 atoms, out to about the second neighbours, and every method takes the outer ones' part from there. HSE06 and PBEsol take the change from the small supercell to the large one from r²SCAN. Further out, to about 9 Å, the change in the force constants comes from the defect's strain and the pure crystal's third-order constants.", "Each phonon's rate of scattering is the T-matrix's, which holds to all orders for one defect in an endless crystal (after Mingo and others, 2010). It's averaged over the defect's orientations, multiplied by the concentration, and added to the phonon's other rates. A rate that is given for a frequency is a weighted mean over the phonons within about 12% of it, each scaled to it as the fourth power (or within about 20% and as the square, for the pure crystal's). So near a sharp resonance it can be far from the rate at that very frequency. Mass and bonds interfere, so their separate parts don't add up to the whole. A resonance here is a frequency at which one scattering channel's phase shift rises through an odd multiple of π/2, where that channel scatters as strongly as it can. It may be sharp or very broad, and is counted only if the shift goes on by at least 0.1π before it falls back. The shifts are found with the crystal's spectrum smoothed over about 0.2% of its highest frequency, so a resonance that needs a sharper feature of that spectrum, such as a flat band's edge, isn't counted. In 200 tests on coarser grids of frequencies and wavevectors, 96% gave the same result within 3%. In the others the lowest resonance moved by up to 60%, or was found on only one grid.", "The pure crystal was relaxed in each method, at 0 K and with no thermal expansion. HSE06's was relaxed in r²SCAN with the hybrid's change in the forces and stress added, as found in a supercell of 63 atoms.", "Its harmonic force constants come from moving each atom by ±0.02 Å, in r²SCAN in a supercell of 224 atoms. HSE06's and PBEsol's are those, plus the method's own difference from r²SCAN in 63 atoms. Each supercell has one k-point, away from Γ, and a cutoff of 420 eV. The dipoles' long-range part has VASP's Born charges in PBEsol, and the electronic permittivity in r²SCAN from our DFT code. It's multiplied by 1.07 in HSE06 and 0.89 in PBEsol, as fitted to their distant force constants.", "Its third- and fourth-order constants were fitted to the forces in small, randomly shaken supercells, in r²SCAN and in PBEsol. HSE06 has no fit of its own. It takes r²SCAN's, with the third order multiplied by 0.97, the ratio of the two methods' cubic forces in one shaken supercell.", "The conductivity is the lattice's alone, with three-phonon, four-phonon and natural isotope scattering, and is a mean over directions unless one is named. Relaxation times were summed over a mesh of 4,761 wavevectors, except in the three lowest branches, which our own script summed over 6,000 distinct ones that crowd towards Γ. There the three- and four-phonon rates are interpolated, with the three-phonon ones near Γ calculated on meshes two and four times as fine. For longer waves than were calculated, both are taken to fall as the square of the frequency. What the full solution of the Boltzmann equation adds to the relaxation times' result was taken from a mesh of 729 wavevectors, and the tunnelling between branches was added."], "known_error": "This method missed our pass mark against measurements at 300 K. For 11 impurities that give few free carriers, r²SCAN's added thermal resistivity is typically off by a factor of 1.6, either way, where the mark was 1.5. The worst three are off by 2.5 to 3, and the conductivity itself typically by 22%. Of 21 pairs of their samples that differ clearly, 15 are in the right order. A twelfth impurity gave no result. No oxide is in that check. It's much worse for dopants that give free carriers. For five in Si, 3C-SiC and GaN, the measured added resistivity is typically four times r²SCAN's, and can be far more, probably because the carriers' own scattering is left out. So these values aren't those of a crystal with that many free carriers. The change in the force constants is cut off beyond the nearest atoms, in every method alike. Against r²SCAN's own forces for a frozen sound wave, on ten dopants, that put the bonds' part of the scattering off by about 10% in the middle of the acoustic band, and by a typical factor of 1.5 (2.7 at worst) at the lowest frequencies tested, either way. Against published calculations of 12 defects, r²SCAN's added resistivity is within 40% for nine. For three shallow dopants it's about two to four times smaller than theirs, which we haven't explained."}, "results": {"r²SCAN": {"mean_conductivity_at_300_K_without_free_carriers_W_per_m_K": {"pure": 24.6, "1e17 per cm³": 24.6, "1e18 per cm³": 24.1, "1e19 per cm³": 21.3, "1e20 per cm³": 14.3, "1e21 per cm³": 6.52}, "defects_per_cm3_that_lower_it_by": {"a tenth": 6.3e+18, "half": 1.7e+20}, "with_1e20_defects_per_cm3": {"fall_at_300_K_percent": 42, "added_thermal_resistivity_at_300_K_m_K_per_kW": 29, "conductivity_at_300_K_with_part_of_the_scattering_W_per_m_K": {"the change of mass alone": 21.2, "the change of the bonds alone": 15.5}, "other_conductivities_W_per_m_K": {"across c, at 300 K": {"pure": 27.8, "with_defects": 16.2}, "along c, at 300 K": {"pure": 18.2, "with_defects": 10.5}, "at 200 K": {"pure": 43.5, "with_defects": 20.9}, "at 400 K": {"pure": 17.2, "with_defects": 11.0}, "at 600 K": {"pure": 10.6, "with_defects": 7.62}, "with boundaries that limit free paths to 20 nm, at 300 K": {"pure": 5.76, "with_defects": 4.7}, "with boundaries that limit free paths to 100 nm, at 300 K": {"pure": 10.4, "with_defects": 6.98}, "with boundaries that limit free paths to 1000 nm, at 300 K": {"pure": 17.0, "with_defects": 9.36}}, "below_which_half_of_the_heat_is_carried_by_relaxation_times_at_300_K": {"frequency_THz": {"pure": 1.7}, "free_path_nm": {"pure": 180}}, "mean_scattering_rates_of_phonons_at_300_K_per_ns": {"0.5 THz": {"by_the_defects": 0.47, "by_their_mass_alone": 0.007, "by_their_bonds_alone": 0.41, "in_the_pure_crystal": 1.8}, "1 THz": {"by_the_defects": 16, "by_their_mass_alone": 0.14, "by_their_bonds_alone": 9.2, "in_the_pure_crystal": 8.0}, "1.5 THz": {"by_the_defects": 300, "by_their_mass_alone": 1.1, "by_their_bonds_alone": 110, "in_the_pure_crystal": 21}, "2 THz": {"by_the_defects": 150, "by_their_mass_alone": 7.6, "by_their_bonds_alone": 170, "in_the_pure_crystal": 37}, "3 THz": {"by_the_defects": 79, "by_their_mass_alone": 38, "by_their_bonds_alone": 81, "in_the_pure_crystal": 130}, "4 THz": {"by_the_defects": 65, "by_their_mass_alone": 41, "by_their_bonds_alone": 42, "in_the_pure_crystal": 170}}}, "lowest_resonance": {"frequency_THz": 1.7}, "the_guest's_neighbours": [{"to": "1 O", "distance_Å": 2.21, "stretching_constant_eV_per_Å2": 8.9}, {"to": "3 O", "distance_Å": 2.27, "stretching_constant_eV_per_Å2": 7.7}, {"to": "1 O", "distance_Å": 2.55, "stretching_constant_eV_per_Å2": 2.0}], "Zn's_neighbours_in_the_pure_crystal": [{"to": "1 O", "distance_Å": 1.97, "stretching_constant_eV_per_Å2": 5.5}, {"to": "3 O", "distance_Å": 2.0, "stretching_constant_eV_per_Å2": 4.9}, {"to": "1 O", "distance_Å": 2.52, "stretching_constant_eV_per_Å2": -0.7}], "principal_stiffnesses_against_moving_that_atom_alone_eV_per_Å2": {"La": [14.0, 14.0, 21.7], "Zn in the pure crystal": [10.4, 10.4, 11.0]}}, "HSE06": {"mean_conductivity_at_300_K_without_free_carriers_W_per_m_K": {"pure": 25.5, "1e17 per cm³": 25.4, "1e18 per cm³": 25.0, "1e19 per cm³": 22.5, "1e20 per cm³": 15.5, "1e21 per cm³": 7.39}, "defects_per_cm3_that_lower_it_by": {"a tenth": 8e+18, "half": 2.1e+20}, "with_1e20_defects_per_cm3": {"fall_at_300_K_percent": 39, "added_thermal_resistivity_at_300_K_m_K_per_kW": 25, "conductivity_at_300_K_with_part_of_the_scattering_W_per_m_K": {"the change of mass alone": 21.9, "the change of the bonds alone": 17.1}, "other_conductivities_W_per_m_K": {"across c, at 300 K": {"pure": 28.7, "with_defects": 17.3}, "along c, at 300 K": {"pure": 19.1, "with_defects": 12.0}, "at 200 K": {"pure": 44.8, "with_defects": 22.9}, "at 400 K": {"pure": 17.8, "with_defects": 11.9}, "at 600 K": {"pure": 11.0, "with_defects": 8.19}, "with boundaries that limit free paths to 20 nm, at 300 K": {"pure": 5.88, "with_defects": 4.81}, "with boundaries that limit free paths to 100 nm, at 300 K": {"pure": 10.7, "with_defects": 7.2}, "with boundaries that limit free paths to 1000 nm, at 300 K": {"pure": 17.4, "with_defects": 9.9}}, "below_which_half_of_the_heat_is_carried_by_relaxation_times_at_300_K": {"frequency_THz": {"pure": 1.7}, "free_path_nm": {"pure": 180}}, "mean_scattering_rates_of_phonons_at_300_K_per_ns": {"0.5 THz": {"by_the_defects": 0.27, "by_their_mass_alone": 0.0066, "by_their_bonds_alone": 0.24, "in_the_pure_crystal": 1.7}, "1 THz": {"by_the_defects": 7.5, "by_their_mass_alone": 0.13, "by_their_bonds_alone": 4.7, "in_the_pure_crystal": 8.2}, "1.5 THz": {"by_the_defects": 160, "by_their_mass_alone": 0.96, "by_their_bonds_alone": 52, "in_the_pure_crystal": 20}, "2 THz": {"by_the_defects": 210, "by_their_mass_alone": 5.8, "by_their_bonds_alone": 100, "in_the_pure_crystal": 35}, "3 THz": {"by_the_defects": 72, "by_their_mass_alone": 35, "by_their_bonds_alone": 72, "in_the_pure_crystal": 120}, "4 THz": {"by_the_defects": 67, "by_their_mass_alone": 45, "by_their_bonds_alone": 44, "in_the_pure_crystal": 170}}}, "lowest_resonance": {"frequency_THz": 1.9}, "the_guest's_neighbours": [{"to": "1 O", "distance_Å": 2.2, "stretching_constant_eV_per_Å2": 9.2}, {"to": "1 O", "distance_Å": 2.24, "stretching_constant_eV_per_Å2": 8.7}, {"to": "2 O", "distance_Å": 2.26, "stretching_constant_eV_per_Å2": 8.2}, {"to": "1 O", "distance_Å": 2.55, "stretching_constant_eV_per_Å2": 1.9}], "Zn's_neighbours_in_the_pure_crystal": [{"to": "1 O", "distance_Å": 1.98, "stretching_constant_eV_per_Å2": 5.2}, {"to": "3 O", "distance_Å": 2.0, "stretching_constant_eV_per_Å2": 4.9}, {"to": "1 O", "distance_Å": 2.54, "stretching_constant_eV_per_Å2": -0.8}], "principal_stiffnesses_against_moving_that_atom_alone_eV_per_Å2": {"La": [14.9, 15.1, 21.9], "Zn in the pure crystal": [10.7, 10.7, 10.9]}}, "PBEsol": {"mean_conductivity_at_300_K_without_free_carriers_W_per_m_K": {"pure": 23.3, "1e17 per cm³": 23.3, "1e18 per cm³": 22.9, "1e19 per cm³": 20.5, "1e20 per cm³": 14.1, "1e21 per cm³": 6.71}, "defects_per_cm3_that_lower_it_by": {"a tenth": 7.6e+18, "half": 2.1e+20}, "with_1e20_defects_per_cm3": {"fall_at_300_K_percent": 39, "added_thermal_resistivity_at_300_K_m_K_per_kW": 28, "conductivity_at_300_K_with_part_of_the_scattering_W_per_m_K": {"the change of mass alone": 20.2, "the change of the bonds alone": 15.5}, "other_conductivities_W_per_m_K": {"across c, at 300 K": {"pure": 26.2, "with_defects": 15.8}, "along c, at 300 K": {"pure": 17.5, "with_defects": 10.7}, "at 200 K": {"pure": 41.0, "with_defects": 20.9}, "at 400 K": {"pure": 16.3, "with_defects": 10.8}, "at 600 K": {"pure": 10.2, "with_defects": 7.53}, "with boundaries that limit free paths to 20 nm, at 300 K": {"pure": 5.48, "with_defects": 4.5}, "with boundaries that limit free paths to 100 nm, at 300 K": {"pure": 9.81, "with_defects": 6.71}, "with boundaries that limit free paths to 1000 nm, at 300 K": {"pure": 16.0, "with_defects": 9.17}}, "below_which_half_of_the_heat_is_carried_by_relaxation_times_at_300_K": {"frequency_THz": {"pure": 1.6}, "free_path_nm": {"pure": 190}}, "mean_scattering_rates_of_phonons_at_300_K_per_ns": {"0.5 THz": {"by_the_defects": 0.36, "by_their_mass_alone": 0.0077, "by_their_bonds_alone": 0.31, "in_the_pure_crystal": 1.9}, "1 THz": {"by_the_defects": 12, "by_their_mass_alone": 0.16, "by_their_bonds_alone": 6.9, "in_the_pure_crystal": 8.4}, "1.5 THz": {"by_the_defects": 240, "by_their_mass_alone": 1.2, "by_their_bonds_alone": 72, "in_the_pure_crystal": 22}, "2 THz": {"by_the_defects": 130, "by_their_mass_alone": 10, "by_their_bonds_alone": 140, "in_the_pure_crystal": 40}, "3 THz": {"by_the_defects": 79, "by_their_mass_alone": 47, "by_their_bonds_alone": 81, "in_the_pure_crystal": 120}, "4 THz": {"by_the_defects": 60, "by_their_mass_alone": 32, "by_their_bonds_alone": 41, "in_the_pure_crystal": 190}}}, "lowest_resonance": {"frequency_THz": 1.7}, "the_guest's_neighbours": [{"to": "1 O", "distance_Å": 2.2, "stretching_constant_eV_per_Å2": 9.1}, {"to": "1 O", "distance_Å": 2.24, "stretching_constant_eV_per_Å2": 8.2}, {"to": "2 O", "distance_Å": 2.26, "stretching_constant_eV_per_Å2": 7.7}, {"to": "1 O", "distance_Å": 2.54, "stretching_constant_eV_per_Å2": 2.1}], "Zn's_neighbours_in_the_pure_crystal": [{"to": "1 O", "distance_Å": 1.97, "stretching_constant_eV_per_Å2": 5.4}, {"to": "3 O", "distance_Å": 2.0, "stretching_constant_eV_per_Å2": 4.7}, {"to": "1 O", "distance_Å": 2.52, "stretching_constant_eV_per_Å2": -0.7}], "principal_stiffnesses_against_moving_that_atom_alone_eV_per_Å2": {"La": [13.7, 13.7, 20.9], "Zn in the pure crystal": [10.0, 10.0, 10.5]}}}, "agreement": "At 300 K, 1e20 of these defects per cm³ lower the mean conductivity by 42% in r²SCAN, 39% in HSE06 and 39% in PBEsol. So the methods agree closely on the added resistivity, whose largest value is 1.17 times the smallest. Beside that of the Zn that it replaces, the guest's mean stiffness is 56% higher in r²SCAN, 60% higher in HSE06 and 59% higher in PBEsol. In every method the change of the bonds alone scatters more than that of mass. The lowest resonance is at 1.7 THz in r²SCAN, 1.9 THz in HSE06 and 1.7 THz in PBEsol.", "structure": {"host": {"cell_in_Å": {"r²SCAN": {"a": 3.317, "c": 25.809}, "HSE06": {"a": 3.313, "c": 25.837}, "PBEsol": {"a": 3.317, "c": 25.791}}, "sites_in_r²SCAN": [["Zn", "3a", 0.0, 0.0, -0.0004], ["In", "3a", 0.0, 0.0, 0.2153], ["Ga", "3a", 0.0, 0.0, 0.4313], ["O", "3a", 0.0, 0.0, 0.0973], ["O", "3a", 0.0, 0.0, 0.3548], ["O", "3a", 0.0, 0.0, 0.507], ["O", "3a", 0.0, 0.0, 0.9232]], "starting_structure": "a calculated one from the Materials Project"}, "the_guest's_place_in_r²SCAN_as_fractions_of_the_cell": [0.999, 0.0, 0.995], "nearby_atoms_in_r²SCAN_in_Å_from_the_guest_with_x_along_a_and_y_in_the_plane_of_a_and_b": [["La", 0.0, 0.0, 0.0], ["O", 0.0, 0.0, -2.21], ["O", -1.86, -1.07, 0.74], ["O", 0.0, 2.15, 0.74], ["O", 1.86, -1.07, 0.74], ["O", 0.0, 0.0, 2.55], ["Ga", -1.71, -0.99, 2.71], ["Ga", 0.0, 1.97, 2.71], ["Ga", 1.71, -0.99, 2.71], ["Zn", 1.71, -2.96, 0.08], ["Zn", 1.71, 2.96, 0.08], ["Zn", -1.71, 2.96, 0.08], ["Zn", 3.42, 0.0, 0.08], ["Zn", -3.42, 0.0, 0.08], ["Zn", -1.71, -2.96, 0.08]]}, "notes": {"on all the methods": ["These values are for this defect alone, spread at random, with no clusters or precipitates. The higher concentrations may be far more than the crystal can dissolve.", "A charged defect comes with free carriers or with other defects that balance its charge, and their own scattering is left out, as is any heat that carriers conduct. For a shallow dopant, the free carriers can scatter more than the dopant does.", "The charge's pull on the ions is included only within the supercell. In 16 tests in r²SCAN, carrying it on to 11 Å by Coulomb's law typically raised the added resistivity by about 10% (from −4 to +21%), so it's probably a little low here, unless other charges screen that pull. The rates at the lowest frequencies typically rose by half, and at most nearly threefold, while some others fell. In 56 more tests it moved the lowest resonance by over 10% in about a tenth, and at most by a factor of two.", "In r²SCAN the defect has less symmetry in the small supercell than in the large one. So where HSE06 and PBEsol split neighbours or stiffnesses that are alike in r²SCAN, that's probably their small supercell's doing.", "Spin–orbit coupling is left out.", "In r²SCAN, the added resistivity at 1e20 per cm³ changes by 0.17% without the finest mesh of wavevectors, by relaxation times, and by 0.17% if the second neighbours' own force constants come from the strain alone.", "The real material's atoms are disordered, which scatters phonons strongly. This ordered model conducts much better, so a defect lowers its conductivity by a larger share.", "The pure crystal's own force constants and scattering rates were calculated once beforehand, in 1,491 core-hours, which the runs below leave out.", "VASP prints its BRMIX warning once in a charged cell's first, rough run, since that starts from neutral atoms' density. That one is harmless."]}, "run_times": ["r²SCAN relaxation in VASP (63 atoms): 1,278 s on 16 vCPUs (AMD EPYC).", "r²SCAN force constants in VASP, 3 runs (63 atoms): 1,183 to 4,706 s each on 16 vCPUs (Intel Xeon).", "the change in the force constants, and the supercell's stability, 4 runs: 1 to 2 s each on 4 vCPUs (AMD EPYC, Intel Xeon).", "r²SCAN relaxation in VASP, 2 runs (175 atoms): 1,185 to 3,075 s each on 32 vCPUs (AMD EPYC).", "r²SCAN force constants in VASP, 4 runs (175 atoms): 2,810 to 4,302 s each on 32 vCPUs (AMD EPYC, Intel Xeon).", "the T-matrix, and the Boltzmann equation in phono3py, 3 runs: 176 to 260 s each on 16 vCPUs (AMD EPYC, Intel Xeon).", "the scattering's phase shifts, for any resonances, 3 runs: 81 to 99 s each on 16 vCPUs (AMD EPYC).", "HSE06 relaxation in VASP (63 atoms): 1,786 s on 16 vCPUs (AMD EPYC).", "HSE06 force constants in VASP, 5 runs (63 atoms): 2,253 to 2,660 s each on 16 vCPUs (AMD EPYC, Intel Xeon).", "PBEsol relaxation in VASP (63 atoms): 194 s on 16 vCPUs (AMD EPYC).", "PBEsol force constants in VASP (63 atoms): 1,705 s on 16 vCPUs (AMD EPYC)."]}